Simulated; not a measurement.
{"formula": "TaFeB", "space_group": "P-62m", "property": "surface energy and work function", "of": {"face": "(1 1 -2 1)", "terminations": ["2 B, with 2 Ta at 0.20 Å beneath it as cut", "FeB, with Ta at 0.41 Å beneath it as cut"]}, "method": {"name": "r²SCAN on a slab", "program": "dft", "known_error": "In our r²SCAN tests on four faces of Fe and Ni, work functions were 0.25 to 1.0 eV too low, and Fe's mean surface energy matched measurement; other magnets' are untested."}, "notes": ["Those differ slightly, which adds to the error of any difference between the runs, and can by itself fail a check.", "The slab was started in the crystal's magnetic order, and no other was tried at the face.", "The surface stress is rough: in our test on one face of a metal, it went from 0.8 to 1.9 N/m with the mesh and the thickness.", "The moments are sizes, for each element's outermost atoms, however deep those lie. Each is within a sphere whose radius is about 0.4 of its atom's shortest bond, so a change in that bond at the face changes the value by that alone.", "The slab's two sides differ, so its energy and stress are their means, and any pair of numbers is in the order of the terminations.", "The slab is bare and stoichiometric. A learned potential (PET-OMat) chose its cut and starting positions, from which r²SCAN relaxed it, with its middle held. A reconstruction may have been missed, and no other thickness was tried.", "The values leave out spin–orbit coupling.", "The remaining notes are on the crystal's structure and ground state.", "r²SCAN puts the magnetic metals Cr, Fe and Co too low in energy beside many of their compounds, so one that has been made can seem unstable, most of all where that element is among its competing phases.", "r²SCAN can give a metal moments that are too large, or that the real one lacks, and can choose the wrong order."], "caution": "The crystal's structure or ground state is in some doubt; see the notes after the results.", "values": {"mean_surface_energy_J_per_m2": 3.28, "work_function_eV": [4.56, 4.54], "mean_tensile_surface_stress_averaged_over_directions_N_per_m": 2.7, "outer_atoms_move_out_from_slab_middle_A": [{"B": -0.11}, {"B": -0.1, "Fe": -0.08}], "moment_within_spheres_of_topmost_atoms_μB": [{"Fe": 1.92}, {"Fe": 2.17}], "their_moment_within_spheres_in_the_crystal_μB": [{"Fe": 1.5}, {"Fe": 1.37}]}, "structure": {"cell": {"a": 6.01, "c": 3.157}, "sites": [["Ta", "3f", 0.4093, 0, 0], ["Fe", "3g", 0.7569, 0, 0.5], ["B", "1a", 0, 0, 0], ["B", "2d", "1/3", "2/3", 0.5]], "relaxed_in": "r²SCAN", "starting_structure": "a calculated one from the Materials Project", "slab": {"atoms": 45, "thickness_A": 10.9, "surface_cell": {"a": 6.79, "b": 6.79, "gamma": 100.1}}}, "ground_state": {"method": "r²SCAN", "program": "dft", "energy_above_hull_meV_per_atom": 32, "magnetic_order": "ferrimagnetic"}, "notes_on_the_results": {"notes": ["The cut breaks 19.8 Ta–Fe (2.61 to 2.67 Å), 15.4 Ta–B (2.40 to 2.47 Å), 15.4 Ta–Ta (3.15 to 3.16 Å), 11.0 Fe–B (2.15 to 2.34 Å) and 4.4 Fe–Fe (2.53 Å) bonds per nm², for the two new faces together.", "The remaining notes are on the crystal's structure and ground state.", "Learned potentials relaxed some other structures of this formula and put them higher, and DFT didn't calculate them, so one may still be lower.", "A non-collinear magnetic order, of which none was calculated, is likely to be lower.", "In its magnetic order, a distortion shifts atoms by up to 0.01 Å, which is averaged out in the structure that is given."]}, "run_times": {"this_property": ["The learned potential PET-OMat, first guess at the structure, which DFT may not use (9 atoms): 15 s on 4 vCPUs (AMD EPYC).", "The learned potential PET-OMat, screening and relaxations of candidate slabs, 3 runs (at most 96 atoms): from 29 s (1 face) to 2.5 min (10 faces) on 16 vCPUs (AMD EPYC), summing to 3.7 min.", "r²SCAN relaxation in a fixed cell, 4 runs (spin-polarised, cell with vacuum): from 42 s (18 atoms, 72 k-points, 6 steps) to 6.2 min (45 atoms, 36 k-points, 8 steps) on 16 vCPUs (AMD EPYC), summing to 11 min.", "r²SCAN single point, 7 runs (spin-polarised): from 34 s (9 atoms, 1,701 k-points) to 3.4 min (45 atoms, 64 k-points, cell with vacuum) on 16 vCPUs, summing to 14 min.", "r²SCAN single point (9 atoms, 2,106 k-points, spin-polarised): 10 min on 4 vCPUs (Intel Xeon 6975P-C).", "Together these used 8.2 vCPU-hours.", "These runs were for 4 cuts of its faces together."]}}